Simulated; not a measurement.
{"title": "an adsorbed AlF₂ taking F from the terrace, and leaving as AlF₃, on NiAl(110) with 1 F on the cell's terrace", "sort": "a metal adatom's uptake of a ligand, and its desorption", "process": "chemical etching, by neutral molecules or atoms in a vacuum, with no ions, light or solvent", "equation": "*AlF₂ + *F → AlF₃(g)", "notation": "A star marks an atom or group that is bound to the metal, and (g) one molecule in the gas. The adatom is written with every ligand that touches it, whether or not that also touches the terrace.", "surface": "NiAl(110), with one Al adatom as *AlF₂, and 1 further F on the terrace in each cell (1.1 per nm²). A learned potential relaxed 240 arrangements, and DFT 3 of the lowest that have just those ligands on the adatom, a further F near it and a whole terrace. The lowest that kept those ligands and the terrace in DFT is used, and another form may be lower.", "series": [{"series": "A metal's adatom takes a ligand from the terrace and desorbs (the element that it takes: F; the atoms of that element that it already has: 2; its other ligands, which are O atoms: 0; the atoms of that element on the cell's terrace: 1)", "what_changes": "the metal and its face", "here": "Al on NiAl(110)"}, {"series": "A metal's adatom takes a ligand from the terrace and desorbs (the metal and its face: Al on NiAl(110); the atoms of that element that it already has: 2; its other ligands, which are O atoms: 0; the atoms of that element on the cell's terrace: 1)", "what_changes": "the element that it takes", "here": "F"}, {"series": "A metal's adatom takes a ligand from the terrace and desorbs (the metal and its face: Al on NiAl(110); the element that it takes: F; its other ligands, which are O atoms: 0; the atoms of that element on the cell's terrace: 1)", "what_changes": "the atoms of that element that it already has", "here": 2}, {"series": "A metal's adatom takes a ligand from the terrace and desorbs (the metal and its face: Al on NiAl(110); the element that it takes: F; the atoms of that element that it already has: 2; its other ligands, which are O atoms: 0)", "what_changes": "the atoms of that element on the cell's terrace", "here": 1}], "method": {"slab": "The slab was cut from the bulk crystal, with 4 atomic layers. The lowest 2 are held at the bulk's places. For this record DFT relaxed all but the 32 held atoms of the slab's 68 (Al₃₃Ni₃₂F₃), in a periodic cell of 11.43 by 9.90 Å at 125° (0.92 nm²) that is 22.5 Å high.", "dft": "Plane-wave PAW DFT, with a cutoff of 570 eV (around which the plane waves fade out), a 3×3 mesh of k-points centred on Γ, Gaussian smearing of 0.2 eV and a dipole correction. Each gas is one molecule in a box, at the same cutoff. Structures were converged on r²SCAN+rVV10's own forces, to 0.03 eV/Å unless a doubt says otherwise, by our optimiser, in which a learned potential only chooses the next point. Each energy is then a single point with a search for lower electronic states, magnetic ones included. The values in rev-vdW-DF2 and RPBE are such single points on r²SCAN+rVV10's structures, and not those methods' own minima or saddles. RPBE has no dispersion term, so can put a state that dispersion binds, as it does a large adsorbed molecule, far too high.", "search": "Paths were searched with the potential PET-MAD (PET-MAD-S 1.6, learned from r²SCAN without spin), with D3(BJ) added. From 2 choices of reacting atoms it relaxed 95 poses with the bonds half made, tried to climb from 2 of them to saddles, and drove the bonds from 10 other starts, and found 10 paths, repeats included. The choices were of these sorts: with F pulled along the terrace; with F pulled off the terrace. 3 of the lowest paths were then tried in DFT. The record gives the lowest, preferring those without side reactions. Each saddle has a negative curvature in DFT, and was followed down on both sides. A lower path, or another reaction altogether, may exist. Beside those counts, a second search from 23 new starts, with another learned potential, offered DFT one further path.", "zero_point_terms": "They are harmonic, from the vibrations of 8 atoms at and around the reacting bonds, with all the others held.", "warnings": "The optimiser's points go through the program's interface for dynamics, which can warn of a trajectory's energy whenever the search jumps to an unrelated structure. A real change of electronic state at a given structure shows against its single point, and is then listed as a doubt."}, "known_errors": ["This sort of step hasn't been checked against measurements. In a related check of 14 measured bonds of H, O, Cl and I atoms to metals, r²SCAN+rVV10 overbound by a mean 12% (28% in the four with a halogen), where RPBE erred by 5%.", "In 25 such steps whose site and path were searched again, from other seeds and harder, the barrier moved by a mean 0.09 eV (16%). It fell by 0.1 to 0.2 eV in four, and rose by 0.1 to 0.5 eV in six. ", "Energies are electronic ones, extrapolated to no smearing, with no zero-point, thermal or entropy terms and no spin–orbit coupling. They hold for this slab and coverage, and the slab's size wasn't varied for this case.", "The adatom stands for one that a step edge, an ion or earlier etching has supplied, and the cost of making it isn't included. Real metals often etch through a thicker reacted layer, or as dimers and trimers, which weren't calculated."], "doubts": ["Some of these results are doubtful; see the notes after them."], "reacting_bonds": {"mechanism_searched": "The adatom binds one more F, which may also stay bound to the terrace. The path ends at the adsorbed AlF₃, if that has a minimum, and the desorption is then given only as an energy.", "bonds_to_form": ["Al65–F68"]}, "outcome": "One saddle was found on the path. The step's largest rise is from the path's end to the products apart. At the path's end the new ligand is on 1 terrace atom.", "values": [{"quantity": "barrier", "definition": "The energy of the saddle less that of the surface before the step.", "eV": {"r²SCAN+rVV10": 0.06, "rev-vdW-DF2": 0.02, "RPBE": 0.04}, "agreement": "The slab's 2 methods with dispersion span 0.04 eV.", "zero_point_term_to_add_eV": {"r²SCAN+rVV10": -0.01}}, {"quantity": "reverse barrier", "definition": "The energy of the saddle less that of the path's end.", "eV": {"r²SCAN+rVV10": 0.21, "rev-vdW-DF2": 0.22, "RPBE": 0.22}, "agreement": "The slab's 2 methods with dispersion span 0.01 eV, or 5% of r²SCAN+rVV10's value.", "zero_point_term_to_add_eV": {"r²SCAN+rVV10": -0.01}}, {"quantity": "largest rise", "definition": "Each method's own largest rise from one state to a later one, between the reactants and the products, among the states that it calculated. In r²SCAN+rVV10 it's from the path's end to the products apart.", "eV": {"r²SCAN+rVV10": 1.49, "rev-vdW-DF2": 1.31, "RPBE": 0.66}, "agreement": "The slab's 2 methods with dispersion span 0.18 eV, or 12% of r²SCAN+rVV10's value.", "zero_point_term_to_add_eV": {"r²SCAN+rVV10": -0.01}}, {"quantity": "reaction energy", "definition": "The energy of the products apart less that of the surface before the step. It's negative where the step releases energy. The surface after was relaxed from this path's end, and may not be in its lowest form.", "eV": {"r²SCAN+rVV10": 1.33, "rev-vdW-DF2": 1.11, "RPBE": 0.48}, "agreement": "The slab's 2 methods with dispersion agree on the sign, and span 0.22 eV, or 17% of r²SCAN+rVV10's value. RPBE, without dispersion, has the same sign as r²SCAN+rVV10.", "zero_point_term_to_add_eV": {"r²SCAN+rVV10": 0.0}}, {"quantity": "reaction energy before anything leaves", "definition": "The energy of the path's end less that of the surface before the step. The path's end may not be the adsorbed product's lowest form.", "eV": {"r²SCAN+rVV10": -0.16, "rev-vdW-DF2": -0.2, "RPBE": -0.18}, "agreement": "The slab's 2 methods with dispersion agree on the sign, and span 0.04 eV, or 25% of r²SCAN+rVV10's value. RPBE, without dispersion, has the same sign as r²SCAN+rVV10.", "zero_point_term_to_add_eV": {"r²SCAN+rVV10": 0.0}}, {"quantity": "desorption energy of what leaves", "definition": "The energy of the products apart less that of the path's end. It includes the surface's relaxation afterwards, and no barrier to it was searched for. The path's end may not be the adsorbed product's lowest form.", "eV": {"r²SCAN+rVV10": 1.49, "rev-vdW-DF2": 1.31, "RPBE": 0.66}, "agreement": "The slab's 2 methods with dispersion agree on the sign, and span 0.18 eV, or 12% of r²SCAN+rVV10's value. RPBE, without dispersion, has the same sign as r²SCAN+rVV10.", "zero_point_term_to_add_eV": {"r²SCAN+rVV10": -0.01}}, {"quantity": "reaction energy to the lowest adsorbed product found", "definition": "The energy of the lowest adsorbed product of a separate search, to which no path was calculated, less that of the surface before the step. In it the adatom is on 3 terrace atoms, and has F at 1.64 Å (clear of the terrace), F at 1.79 Å (on 1 terrace atom) and F at 1.79 Å (on 1 terrace atom).", "eV": {"r²SCAN+rVV10": -0.85, "rev-vdW-DF2": -0.74, "RPBE": -0.67}, "agreement": "The slab's 2 methods with dispersion agree on the sign, and span 0.11 eV, or 13% of r²SCAN+rVV10's value. RPBE, without dispersion, has the same sign as r²SCAN+rVV10."}, {"quantity": "desorption energy from the lowest adsorbed product found", "definition": "The energy of the products apart less that of this adsorbed product. No barrier to it was searched for.", "eV": {"r²SCAN+rVV10": 2.18, "rev-vdW-DF2": 1.85, "RPBE": 1.15}, "agreement": "The slab's 2 methods with dispersion agree on the sign, and span 0.33 eV, or 15% of r²SCAN+rVV10's value. RPBE, without dispersion, has the same sign as r²SCAN+rVV10."}], "rate_constants": {"about": "log₁₀ of rates in s⁻¹ over one saddle at one site, by harmonic transition-state theory. Each takes its method's energies, and r²SCAN+rVV10's quantum vibrations of the atoms that the zero-point terms cover, with those under 50 cm⁻¹ raised to that. The spread is that of the methods with dispersion. It isn't the whole error, since tunnelling, other paths, anharmonic motion and the other atoms' entropy are left out. None is given where a barrier is too low for the theory, or from a molecule that the method binds by under 3kT. They haven't been checked against measurements, and aren't rates of growth or etching.", "tables": [{"of": "From the surface before the step over the saddle. The products lie above this saddle, so the whole step can be far slower.", "rates": [{"celsius": 25, "log10_per_second": {"r²SCAN+rVV10": 11.3, "rev-vdW-DF2": null, "RPBE": 11.6}}, {"celsius": 250, "log10_per_second": {"r²SCAN+rVV10": 11.7, "rev-vdW-DF2": null, "RPBE": 11.9}}, {"celsius": 600, "log10_per_second": {"r²SCAN+rVV10": 11.9, "rev-vdW-DF2": null, "RPBE": 12.0}}]}, {"of": "Backwards from the path's end over the saddle.", "rates": [{"celsius": 25, "log10_per_second": {"r²SCAN+rVV10": 9.3, "rev-vdW-DF2": 9.2, "RPBE": 9.2}, "spread_in_decades": 0.1}, {"celsius": 250, "log10_per_second": {"r²SCAN+rVV10": 10.9, "rev-vdW-DF2": 10.9, "RPBE": 10.8}, "spread_in_decades": 0.0}, {"celsius": 600, "log10_per_second": {"r²SCAN+rVV10": 11.8, "rev-vdW-DF2": 11.7, "RPBE": 11.7}, "spread_in_decades": 0.1}]}]}, "states": {"about": "All of these are r²SCAN+rVV10's, unless a key names another method. An atom's number is its place in the cell, and a bonded neighbour is any atom within about 1.3 times the sum of the covalent radii, which at a saddle can be a mere contact. Energies count from the surface before the step, with any arriving gas far away. An imaginary wavenumber is from DFT's curvature along a direction that the optimiser's model gave, so its size is a lower limit. Where a molecule has no bound empty level, its LUMO is a state of its box. The dipole is the whole cell's, and is positive where its positive end is on top.", "in_order": [{"state": "the surface before the step", "is": "a minimum", "energy_eV": 0.0, "lengths_Å": {"Al65–F68": 3.53}, "bonded_neighbours_Å": {"Al65": "F66 1.64, F67 1.78, Ni49 2.41, Ni51 2.45, Al64 2.69, Al57 2.86", "F68": "Al63 1.68"}, "bader_charges_e": {"Al65": 2.15, "F68": -0.9}, "work_function_eV": 5.78, "dipole_e_Å": -0.39}, {"state": "the path's start", "is": "a minimum", "energy_eV": 0.0, "lengths_Å": {"Al65–F68": 3.55}}, {"state": "the saddle", "is": "a saddle", "energy_eV": 0.06, "lengths_Å": {"Al65–F68": 2.56}, "imaginary_wavenumber_per_cm": 109, "bonded_neighbours_Å": {"Al65": "F66 1.64, F67 1.79, Ni49 2.32, Ni51 2.73, Al64 2.78, Al57 2.88", "F68": "Al63 1.72"}, "bader_charges_e": {"Al65": 2.18, "F68": -0.91}, "work_function_eV": 5.65, "dipole_e_Å": -0.32}, {"state": "the path's end", "is": "a minimum", "energy_eV": -0.16, "lengths_Å": {"Al65–F68": 1.83}, "bonded_neighbours_Å": {"Al65": "F66 1.65, F67 1.81, F68 1.83, Ni49 2.34, Al57 2.88, Al64 2.95, Al63 3.08", "F68": "Al65 1.83, Al63 1.94"}, "bader_charges_e": {"Al65": 2.43, "F68": -0.95}, "work_function_eV": 5.4, "dipole_e_Å": -0.19, "other_bonds_since_the_reactants": "Al63–Al65 formed, and Ni51–Al65 parted"}, {"state": "the surface after the step", "is": "a minimum", "work_function_eV": 4.87, "dipole_e_Å": 0.08}, {"state": "the leaving gas", "is": "a molecule of AlF₃", "lengths_Å": {"Al65–F68": 1.63}, "bonded_neighbours_Å": {"Al65": "F68 1.63, F66 1.63, F67 1.63", "F68": "Al65 1.63"}, "bader_charges_e": {"Al65": 2.6, "F68": -0.87}, "homo_lumo_gap_eV": {"r²SCAN+rVV10": 8.18}}]}, "structures": {"about": "Positions in Å of the reacting groups and the atoms that hold them, with the vacuum along +z. The minima and saddles are r²SCAN+rVV10's. The slab is periodic in its plane, so two bonded atoms may be printed a cell apart.", "the path's start": "Ni49 2.95 4.04 11.93; Ni51 5.66 4.05 11.96; Al57 4.31 6.13 12.07; Al63 1.46 6.03 12.40; Al64 4.28 1.88 12.28; Al65 4.25 3.98 13.96; F66 4.36 4.70 15.42; F67 4.27 2.21 14.15; F68 1.38 6.07 14.08", "the saddle": "Ni49 2.94 4.02 11.86; Ni51 5.64 4.05 11.96; Al57 4.32 6.13 12.05; Al63 1.45 6.04 12.44; Al64 4.29 1.91 12.32; Al65 3.83 4.07 14.01; F66 4.16 4.72 15.47; F67 4.14 2.32 14.17; F68 1.83 5.68 14.08", "the path's end": "Ni49 2.94 4.05 11.81; Ni51 5.67 4.03 11.94; Al57 4.31 6.11 12.03; Al63 1.46 5.99 12.45; Al64 4.25 1.99 12.43; Al65 3.44 4.29 14.08; F66 4.33 4.94 15.31; F67 3.83 2.54 14.24; F68 1.93 5.32 14.21"}, "notes_on_the_results": {"doubts": ["Another form of this site took a further ligand with no barrier as DFT relaxed it, and ended 0.85 eV below the one that is used."]}, "run_times": ["search for an adatom's site with the learned potential PET-MAD and D3(BJ), 2 runs (68 atoms): 447 to 888 s each on 16 vCPUs (AMD EPYC, Intel Xeon).", "r²SCAN+rVV10 relaxation, with the learned potential PET-MAD choosing the steps, 9 runs (64 to 68 atoms): 92 to 654 s each on 16 vCPUs (AMD EPYC, Intel Xeon).", "r²SCAN+rVV10 single point, with a search for lower electronic states, 12 runs (64 to 68 atoms): 425 to 974 s each on 16 vCPUs (AMD EPYC, Intel Xeon).", "r²SCAN+rVV10 relaxations of a molecule in the DFT code, from several shapes and spins (4 atoms): 71 s on 8 vCPUs (AMD EPYC).", "search for the step's paths with the learned potential PET-MAD and D3(BJ) (68 atoms): 888 s on 16 vCPUs (AMD EPYC).", "starts for a second search with the learned potential PET-MAD and D3(BJ) (68 atoms): 266 s on 8 vCPUs (AMD EPYC).", "searches for saddles and their ends with a learned potential, and not DFT (68 atoms): 12 s on one shared H100.", "single points on a second search's paths with the learned potential PET-MAD and D3(BJ) (68 atoms): 65 s on 4 vCPUs (AMD EPYC).", "r²SCAN+rVV10 search for saddles and their ends in the DFT code, with the learned potential PET-MAD choosing the steps (68 atoms): 978 s on 16 vCPUs (AMD EPYC).", "r²SCAN+rVV10 relaxation of a molecule in the DFT code, with the learned potential PET-MAD choosing the steps, 2 runs (4 atoms): 28 to 34 s each on 8 vCPUs (AMD EPYC, Intel Xeon).", "r²SCAN+rVV10 single point of a molecule in the DFT code, with a search for lower electronic states, 2 runs (4 atoms): 20 to 24 s each on 8 vCPUs (AMD EPYC).", "rev-vdW-DF2 single point of a molecule in the DFT code, with a search for lower electronic states (4 atoms): 20 s on 8 vCPUs (AMD EPYC).", "RPBE single point of a molecule in the DFT code, with a search for lower electronic states (4 atoms): 13 s on 8 vCPUs (AMD EPYC).", "rev-vdW-DF2 single point, with a search for lower electronic states, 2 runs (68 atoms): 226 to 404 s each on 16 vCPUs (Intel Xeon).", "RPBE single point, with a search for lower electronic states, 2 runs (68 atoms): 132 to 300 s each on 16 vCPUs (AMD EPYC, Intel Xeon).", "rev-vdW-DF2 single points on 3 structures in the DFT code, with a search for lower electronic states (68 atoms): 617 s on 16 vCPUs (Intel Xeon).", "RPBE single points on 3 structures in the DFT code, with a search for lower electronic states (68 atoms): 617 s on 16 vCPUs (AMD EPYC).", "r²SCAN+rVV10 force constants by finite differences in the DFT code, 4 runs (64 to 68 atoms): 451 to 1,422 s each on 16 vCPUs (AMD EPYC).", "r²SCAN+rVV10 force constants by finite differences in the DFT code (4 atoms): 84 s on 8 vCPUs (AMD EPYC)."]}